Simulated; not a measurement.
{"formula": "BaSi2O5", "space_group": "Pnma", "property": "lattice thermal conductivity", "of": {"temperature_K": 300}, "method": {"name": "the phonons' Boltzmann equation by relaxation times, with three-phonon and isotope scattering, and wave-like tunnelling between branches, on forces from r²SCAN", "program": "The DFT code and phono3py 4.13, with our own scripts for the force constants", "known_error": "In our tests near 300 K, some in PBEsol, crystals that were too anharmonic for this method or had imaginary modes came out at 0.3 to 4 times the measured value."}, "notes": ["The crystal is taken as perfectly ordered, and any mixing of its elements on one kind of site, as in a solid solution, would usually lower the conductivity, and greatly if their masses differ widely.", "An element's sites are numbered in the order in which the structure lists them.", "Wavevectors q are in the reciprocal axes of the conventional cell.", "The remaining notes are on the crystal's structure and ground state.", "A crystal with this formula and space group has been made, but this one began from another, predicted structure, and needn't have the same arrangement of atoms.", "The gap in r²SCAN is typically 20 to 30% too narrow, by our tests."], "caution": "Some of these results are doubtful; see the notes after them.", "values": {"conductivity_W_per_m_K": null}, "structure": {"cell": {"a": 5.115, "b": 7.469, "c": 13.249}, "sites": [["Ba", "4c", 0.1933, 0.25, 0.038], ["Si", "8d", 0.1892, 0.0391, 0.3019], ["O", "4c", 0.1532, 0.25, 0.2696], ["O", "8d", 0.1041, 0.0425, 0.7187], ["O", "8d", 0.2186, 0.5205, 0.9154]], "relaxed_in": "r²SCAN", "starting_structure": "a calculated one from the Alexandria database"}, "ground_state": {"method": "r²SCAN", "program": "dft", "energy_above_hull_meV_per_atom": 94, "magnetic_order": "none"}, "notes_on_the_results": {"notes": ["The conductivity isn't settled, since the fitted force constants give imaginary phonons, among them one of 6i cm⁻¹ at q = (0, 1/4, 0) (in the Brillouin zone of Pnma), moving the atoms mostly along a, with 50% of its kinetic energy on Ba, 29% on O (12% on O2 and 11% on O3) and 21% on Si, which may be the fit's error or a real instability.", "With the imaginary modes simply left out, phono3py gives 2.6 W/(m K) at 300 K, as a mean over directions, with principal values from 1.2 to 5.2. That is by relaxation times and tunnelling, and without four-phonon scattering. It may be far off, and counts as no value. In our test in DFT, five real crystals with modes of up to 110i cm⁻¹ came out at 0.3 to 1.9 times their measured conductivities.", "A separate calculation of its harmonic spectrum, by frozen waves, found no imaginary mode at its own wavevectors.", "The remaining notes are on the crystal's structure and ground state.", "The crystal lies 94 meV per atom above another structure of this formula, a measured one (COD 9000082) in space group Pnma too but with its atoms arranged differently."]}, "run_times": {"this_property": ["Drawing of randomly displaced supercells: 3 s on 4 vCPUs (Intel Xeon).", "r²SCAN single point, 50 runs: from 7 s (96 atoms, 2 k-points) to 48 s (160 atoms, 6 k-points) on 16 vCPUs, summing to 14 min.", "r²SCAN DFPT permittivity and Born charges with their ground state (32 atoms, 24 k-points, further k-points of its own for the field's response): 27 s on 16 vCPUs (AMD EPYC).", "phono3py, harmonic phonons, after a fit of force constants to given forces (32 atoms, 189 q-points): 98 s on 16 vCPUs (Intel Xeon).", "phono3py, phonon Boltzmann transport by relaxation times with three-phonon scattering, after a fit of force constants to given forces (32 atoms, 189 q-points): 5.2 min on 16 vCPUs (AMD EPYC).", "Together these used 5.7 vCPU-hours."]}}